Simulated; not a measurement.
{"formula": "SrHfS3", "space_group": "Pnma", "property": "electronic permittivity and Born charges", "method": {"name": "HSE06 perturbation theory, with the ions held, on the structure from r²SCAN", "program": "dft", "known_error": "In our tests of HSE06 on 19 crystals without moments, the electronic permittivity was typically 2% from the measured one, and at worst 35% too low."}, "notes": ["The indices and the reflectance, at normal incidence, hold well below the gap and above the vibrations, and the polarisability is by Clausius and Mossotti's relation. A single permittivity is a mean over directions, and the single index and the reflectance follow from the mean electronic permittivity. The principal indices are listed lowest first, and the birefringence is their spread.", "Tensors have x along a and y in the plane of a and b, and a Born tensor is that of the atom at its site's listed position, with a row for each direction of the field. An element's sites are numbered in the structure's order.", "The structure's stability wasn't tested in HSE06.", "The values leave out spin–orbit coupling.", "The remaining notes are on the crystal's structure and ground state.", "A crystal with this formula and space group has been made, but this one began from another, predicted structure, and needn't have the same arrangement of atoms."], "caution": "Some of these results are doubtful; see the notes after them.", "values": {"electronic_permittivity": 6.06, "refractive_index": 2.46, "principal_refractive_indices": [2.393, 2.4, 2.588], "birefringence": 0.195, "reflectance_below_the_gap": 0.178, "electronic_polarisability_Å3_per_formula_unit": 17.1, "electronic_permittivity_tensor": [[5.76, 0, 0], [0, 6.7, 0], [0, 0, 5.73]], "born_charges_e": [{"site": "Sr", "mean": 2.71, "tensor": [[2.9, 0, -0.2], [0, 2.23, 0], [0.45, 0, 3.01]]}, {"site": "Hf", "mean": 4.83, "tensor": [[3.98, 0, 0.82], [0, 6.52, 0], [0.78, 0, 3.98]]}, {"site": "S1", "mean": -2.39, "tensor": [[-2.39, 0, -0.55], [0, -1.81, 0], [-0.56, 0, -2.98]]}, {"site": "S2", "mean": -2.62, "tensor": [[-2.2, 0, -0.69], [0, -3.83, 0], [-0.61, 0, -1.83]]}, {"site": "S3", "mean": -2.52, "tensor": [[-2.29, 0, -0.38], [0, -3.11, 0], [-0.44, 0, -2.17]]}]}, "structure": {"cell": {"a": 8.609, "b": 3.805, "c": 13.92}, "sites": [["Sr", "4c", 0.0616, 0.25, 0.1795], ["Hf", "4c", 0.3287, 0.25, 0.944], ["S", "4c", 0.2104, 0.25, 0.7853], ["S", "4c", 0.3354, 0.25, 0.5134], ["S", "4c", 0.4855, 0.25, 0.1048]], "relaxed_in": "r²SCAN", "starting_structure": "a calculated one from the Open Quantum Materials Database"}, "ground_state": {"method": "r²SCAN", "program": "dft", "energy_above_hull_meV_per_atom": 0, "magnetic_order": "none"}, "notes_on_the_results": {"notes": ["Those differ slightly, which adds to the error of any difference between the runs, and can by itself fail a check.", "The field's k-mesh was a little too coarse. So HSE06's response is corrected by two thirds of the change that r²SCAN shows from that mesh to a converged one, since HSE06's electronic permittivity changed by about that share in our tests. Uncorrected, the mean electronic permittivity is 5.98.", "Where the gap without exact exchange is narrow or closed, as it is here, HSE06's electronic permittivity can be far off.", "The remaining notes are on the crystal's structure and ground state.", "At its size, the gap in r²SCAN is typically 20 to 40% too narrow, by our tests, and can be under half the real one."]}, "run_times": {"this_property": ["HSE06 single point (20 atoms, 20 k-points): 36 s on 16 vCPUs (Intel Xeon).", "HSE06 DFPT permittivity and Born charges with their ground state (20 atoms, 20 k-points): 35 min on 32 vCPUs (Intel Xeon).", "r²SCAN DFPT permittivity and Born charges with their ground state (20 atoms, 20 k-points): 2.0 min on 16 vCPUs (Intel Xeon).", "r²SCAN DFPT permittivity and Born charges with their ground state (20 atoms, 60 k-points, further k-points of its own for the field's response): 67 s on 16 vCPUs (Intel Xeon).", "Together these used 20 vCPU-hours."]}}